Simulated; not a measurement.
{"property": "core-level binding energies and their shifts (XPS)", "surface": "bare Ir(111)", "species": "Br2 (bromine), after a reaction on the surface. It is split into 2 × Br (bonded to the surface's Ir). Within the adsorbate 1 Br–Br bond opened.", "structure_from": "r²SCAN+rVV10 in our DFT code relaxed it, after a search with a learned potential. That search was for the whole adsorbate and met this product on the way, so other products may lie lower, and the barrier to it wasn't calculated. In that functional it lies at -3.91 eV from the clean slab and the free adsorbate.", "series": ["Core levels of the products of the adsorption of the halogens on bare Ir(111), changing the halogen", "Core levels of the products of the adsorption of Br2 on the close-packed faces of bare metals, changing the metal"], "slab": "The slab was cut from the bulk crystal, with 4 atomic layers. The lowest 2 are held at the bulk's places. Here its cell has 64 Ir and 2 Br in all, on 1.02 nm², which makes 0.98 of the added species per nm².", "definition": "A binding energy is the energy that takes one electron out of that atom's core shell, with the other electrons relaxed and the nuclei held, as in the main line of an X-ray photoelectron spectrum (XPS). It counts from the Fermi level. For a shift from a gas, the clean face's work function is added. A shift is this line less the other, so that a positive one is a higher binding energy. Its initial-state part is the change in the depth of the shell's Kohn–Sham level without a hole, and its final-state part is the rest, which is negative where the hole is better screened. Satellites, multiplets and vibrations are left out.", "method": "Plane-wave PAW DFT in VASP 6.6.1, in r²SCAN, RPBE and PBEsol, all on that one structure, with a cutoff of 450 eV, real-space projectors, Gaussian smearing of 0.15 eV, a shifted 3×3 mesh, and the Coulomb kernel cut off across the vacuum. The PAW files are Ir and Br_GW. Each energy is the difference of two self-consistent total energies, with and without the hole (ΔSCF). The hole is spherical and has no spin, and the rest of the core is frozen. The runs have no spin. The electron goes to the Fermi level. Our own classical correction, for a charge and its mirror image with the calculated dipole, takes out the repulsion of the hole's periodic images. Charges are Bader's, from critic2, and count the hole's own. They're only a rough guide to a shift, since a hole makes its atom's basin swell, and the border between two atoms of one element moves easily. So a species' gain of Bader electrons overstates what the hole draws from the slab, most of all where its atom is bonded to the surface. A bond here is a distance within about 0.4 Å of the sum of two covalent radii.", "scale": "The calculation gives only differences, so each functional is made to match one measured line of each element, which no shift depends on: Br 3d5/2 at 77.36 eV in HBr gas (as given by Beach, 1985); Ir 4f7/2 at 60.8 eV from the Fermi level in iridium (as given by the X-Ray Data Booklet).", "known_errors": "Our lab check was on faces of metals, clean and with atoms or small molecules. r²SCAN missed 19 measured shifts of the substrate's own top atoms by 0.07 eV on average, or 20% of their mean size (RPBE by 0.06 eV and PBEsol by 0.06 eV), and by 0.1 at most, and had the right sign in 15 of the 15 of 0.2 eV or more. It missed 34 binding energies by 0.20 eV on average, or 0.05% (RPBE by 0.26 eV and PBEsol by 0.27 eV), and by 0.7 at most. In a change of those from one species or surface to another it missed by 0.29 eV, or 23% of the changes' mean size. That met our own marks. On the molecules by which we chose the PAW files, r²SCAN's shifts differed on average from those of all-electron PySCF, whose whole core relaxes, by 0.08 eV for Br (3%; 4 molecules; 0.01 eV in the final-state part alone). No all-electron calculation has tested the frozen core of Ir. In tests on Al, Cu or Ru, a line moved by 0.02 eV on average and 0.07 at most with the holes twice as far apart, at the same coverage (6 holes, in PBEsol); by 0.01 eV on average and 0.02 at most with a finer k-mesh (6 holes, in PBEsol); by 0.04 eV on average and 0.14 at most with a cutoff of 600 eV and exact projectors (6 holes, in r²SCAN). At the top of a tall species the holes' distance moved one by 0.11 eV. No thicker slab of a metal was tested. No shift of a surface species from a free molecule was checked against measurements, and such a one also has the error of the face's vacuum level. The lines are for this coverage, and include the field of the species in the other cells. In three PBEsol tests outside metals, a quarter of the coverage moved a line by 0.14 to 0.37 eV, or 14 to 27% of the species' change to the vacuum level. A line also depends on its structure: bonds 0.02 Å shorter moved one molecule's Hf 4f by 0.22 eV.", "substrate": {"about": "Its own lines are of a hole in a supercell of 64 atoms of the bulk crystal, at the slab's calculated lattice. The scales' crystals have lattices of their own, so even a pure metal's line can differ a little from the one that sets its scale.", "binding_energy_eV": {"Ir 4f7/2": {"r²SCAN": 60.81, "RPBE": 60.81, "PBEsol": 60.81}}, "clean_face's_work_function_eV": {"r²SCAN": 5.56, "RPBE": 5.35, "PBEsol": 5.64}, "work_function_with_the_species_in_r²SCAN_eV": 4.96}, "lines": [{"line": "Br 3d5/2", "atom": "Br1", "which_is": "Br, bonded to 3 Ir of the surface", "atoms_like_it_with_itself": 2, "bond_lengths_ang": {"surface Ir": [2.6, 2.6, 2.61]}, "height_over_the_clean_face's_outermost_heavy_atom_ang": 2.1, "binding_energy_eV": {"r²SCAN": 69.24, "RPBE": 69.36, "PBEsol": 69.36}, "shifts": [{"from": "free Br2's Br bonded to Br", "eV": {"r²SCAN": -2.66, "RPBE": -2.68, "PBEsol": -2.47}, "initial-state_part_in_r²SCAN_eV": 0.98, "final-state_part_in_r²SCAN_eV": -3.64}], "in_r²SCAN": {"bader_charge_without_and_with_the_hole_e": [-0.21, 0.1], "species'_gain_of_bader_electrons_with_the_hole": 0.71, "correction_for_the_hole's_images_already_included_eV": -0.01}}, {"line": "Ir 4f7/2", "atom": "Ir2", "which_is": "surface Ir bonded to 9 Ir, and to Br of the species", "atoms_like_it_with_itself": 6, "bond_lengths_ang": {"Ir": "2.63 to 2.81", "species Br": [2.61]}, "height_over_the_clean_face's_outermost_heavy_atom_ang": 0.0, "binding_energy_eV": {"r²SCAN": 60.45, "RPBE": 60.46, "PBEsol": 60.47}, "shifts": [{"from": "the substrate's own line", "eV": {"r²SCAN": -0.36, "RPBE": -0.35, "PBEsol": -0.34}, "initial-state_part_in_r²SCAN_eV": -0.33, "final-state_part_in_r²SCAN_eV": -0.03}], "in_r²SCAN": {"bader_charge_without_and_with_the_hole_e": [0.01, -0.15], "range_of_the_like_atoms'_initial-state_shifts_from_this_one_eV": [-0.08, 0.02], "correction_for_the_hole's_images_already_included_eV": 0.0}}], "agreement_of_the_functionals": {"shifts_whose_sign_they_agree_on": 2, "shifts_whose_sign_they_disagree_on": 0, "their_mean_span": "0.12 eV, or 8% of the shifts' mean size"}, "clean_face's_top_atoms'_binding_energies_in_r²SCAN_eV": ["Ir bonded to 9 Ir, 0.0 Å deep: 60.34", "Ir bonded to 12 Ir, 2.2 Å deep: 60.96"], "structure": {"about": "In Å, with z along the outward normal. The atoms with lines are numbered, and the rest of the species and the slab's nearest atoms follow.", "cell_ang": [[10.844, 0.0, 0.0], [-5.422, 9.391, 0.0], [0.0, 0.0, 19.0]], "atoms": ["Br1 0.00 0.00 0.00", "Ir2 -5.47 -1.54 -2.03", "Br -4.06 -2.35 0.01", "Ir -2.71 -1.56 -2.05", "Ir 0.01 -1.62 -2.04", "Ir 1.39 0.80 -2.04", "Ir -1.41 0.82 -2.04", "Ir -4.07 -3.97 -2.03", "Ir -6.77 -0.80 -4.21", "Ir -8.12 -1.59 -2.07", "Ir -6.78 0.80 -2.06", "Ir -4.08 -0.79 -4.23", "Ir -5.43 -3.13 -4.23", "Ir -4.09 0.82 -2.07", "Ir -6.82 -3.94 -2.07"]}, "run_times": ["the ground state of a slab in VASP, in PBEsol and then RPBE and then r²SCAN (66 atoms): 2,459 s on 16 vCPUs (AMD EPYC).", "a core hole of a slab in VASP, in PBEsol and then RPBE and then r²SCAN, 2 runs (66 atoms): 1,784 to 1,811 s each on 16 vCPUs (AMD EPYC)."]}